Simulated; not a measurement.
{"formula": "GeSi2As3", "space_group": "C2/m", "property": "orbital make-up of the electronic states", "method": {"name": "r²SCAN+rVV10, with Löwdin's projections of the states", "program": "our DFT code", "known_error": "In our tests on 61 crystals, our DFT code and VASP agreed within 0.05 eV on a centre and 1 point on a share nine times in ten, but another choice of orbitals often changes a share by 10 to 60% of itself, and typically moves a centre by 0.1 eV, or by 0.3 for an early metal's d and 0.7 for a metal's p."}, "notes": ["Our DFT code projects the states on free atoms' orbitals, made orthogonal by Löwdin's method, and our own script averages over energy, so counts and shares are approximate.", "A shell's centre is the mean energy of the middle 80% of its filled states, over all its element's atoms, and its marks are the means around their 10% and 90% points. Its count includes its share of the bonds, so a formally empty shell has one too.", "Energies are from the valence-band top, and states are counted down to −17 eV. A shell may have gaps between its marks, so its centre is a mean and needn't be a level. Weight in a distant band can pull a mark far out, and the centre too.", "The shares of the highest filled and the lowest empty state are means over any states that are degenerate with them. Those within 0.3 eV can differ, since a flatter band nearby can outweigh that state.", "The rest of the states lies in shells that aren't named, such as most elements' outer s, or in no orbital, as between the atoms."], "caution": "The crystal's structure or ground state is in some doubt; see the notes after the results.", "values": {"filled_shells": {"Ge 4s": {"electrons_per_atom": 1.3, "centre_eV": -9.29, "lower_mark_eV": -13.2, "upper_mark_eV": -4.7}, "Ge 4p": {"electrons_per_atom": 2.5, "centre_eV": null, "lower_mark_eV": null, "upper_mark_eV": -1.5}, "Si 3p": {"electrons_per_atom": 2.5, "centre_eV": null, "lower_mark_eV": null, "upper_mark_eV": -1.7}, "As 4s": {"electrons_per_atom": 1.7, "centre_eV": -10.67, "lower_mark_eV": -13.2, "upper_mark_eV": -3.9}, "As 4p": {"electrons_per_atom": 3.4, "centre_eV": -3.32, "lower_mark_eV": -7.5, "upper_mark_eV": -1.4}}, "shares_within_0.3_eV_of_the_valence_band_top_percent": {"As 4p": 59, "Si 3p": 18, "As 4s": 9, "Ge 4p": 8, "the rest": 6}, "shares_within_0.3_eV_of_the_conduction_band_bottom_percent": {"As 4p": 34, "Si 3p": 23, "Ge 4p": 11, "As 4s": 9, "Ge 4s": 8, "the rest": 16}, "shares_of_the_highest_filled_state_percent": {"As 4p": 60, "Si 3p": 18, "As 4s": 10, "Ge 4p": 7, "the rest": 6}, "shares_of_the_lowest_empty_state_percent": {"As 4p": 34, "Si 3p": 23, "Ge 4p": 12, "As 4s": 11, "Ge 4s": 6, "the rest": 14}}, "structure": {"cell": {"a": 16.197, "b": 3.702, "c": 9.669, "beta": 106.38}, "sites": [["Ge", "4i", 0.1322, 0, 0.416], ["Si", "4i", 0.2384, 0, 0.2878], ["Si", "4i", 0.4344, 0, 0.9093], ["As", "4i", 0.1492, 0, 0.0469], ["As", "4i", 0.1652, 0, 0.6791], ["As", "4i", 0.4656, 0, 0.6804]], "relaxed_in": "r²SCAN+rVV10", "starting_structure": "a calculated one from the Open Quantum Materials Database"}, "ground_state": {"method": "r²SCAN+rVV10", "program": "our DFT code", "energy_above_hull_meV_per_atom": 7, "magnetic_order": "none"}, "notes_on_the_results": {"notes": ["Part of Ge 4p lies far down, among the s bands, which pull its lower mark down to −11.3 eV, and can pull its centre too, which comes out at −4.46 eV, so neither is given as a value.", "Part of Si 3p lies far down, among the s bands, which pull its lower mark down to −11.6 eV, and can pull its centre too, which comes out at −4.71 eV, so neither is given as a value.", "The remaining notes are on the crystal's structure and ground state.", "The crystal lies 7 meV per atom above another structure of this formula, one from OQMD in space group C2/m too but with its atoms arranged differently.", "At its size, the gap in r²SCAN+rVV10 is typically 20 to 40% too narrow, by our tests, and can be under half the real one."]}, "run_times": {"this_property": ["Our DFT code, r²SCAN+rVV10 single point with density of states (12 atoms, 147 k-points, 1,350-point k-mesh for the density of states): 54 s on 16 vCPUs (AMD EPYC)."]}}